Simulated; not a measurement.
{"formula": "BaAu2SnS4", "space_group": "C222_1", "property": "piezoelectric response", "method": {"name": "r²SCAN+rVV10, from the Berry phases and stresses of strained cells, the Born charges and the vibrations at Γ, at 0 K, with the response to a field in r²SCAN", "program": "dft", "known_error": "In our tests of r²SCAN on three crystals like wurtzite, d₃₃ was 2 to 20% from the measured one, and a soft crystal's coefficients, or those whose electrons' and atoms' parts largely cancel, can be much further off."}, "notes": ["The coefficients are the independent ones of one domain, in Voigt's notation, with x along a and y in the plane of a and b. e is for a held strain, and d for a free crystal.", "The values leave out spin–orbit coupling."], "caution": "Some of these results are doubtful; see the notes after them.", "values": {"largest_longitudinal_e_C_per_m2": 0.02, "largest_longitudinal_d_pC_per_N": 0.6, "largest_shear_d_pC_per_N": 4.5, "size_of_hydrostatic_d_pC_per_N": 0.0, "largest_longitudinal_g_mV_m_per_N": 5.8, "largest_thickness_coupling_k2_percent": 0.0, "largest_shear_thickness_coupling_k2_percent": 0.2, "largest_clamped_film_e31f_C_per_m2": 0.07, "largest_harvesting_figure_GPa": 0.1, "e_C_per_m2": {"e14": 0.05, "e25": 0.06, "e36": -0.07}, "d_pC_per_N": {"d14": 4.5, "d25": 2.6, "d36": -4.0}, "elastic_constants_GPa": {"C11": 89.3, "C12": 34.5, "C13": 36.4, "C22": 46.3, "C23": 22.6, "C33": 46.6, "C44": 11.6, "C55": 22.9, "C66": 17.0}}, "structure": {"cell": {"a": 6.709, "b": 10.991, "c": 10.955}, "sites": [["Ba", "4b", 0, 0.2201, 0.25], ["Au", "8c", 0.003, 0.0932, 0.5971], ["Sn", "4a", 0.499, 0, 0], ["S", "8c", 0.2152, 0.3222, 0.0055], ["S", "8c", 0.2137, 0.4885, 0.3202]], "relaxed_in": "r²SCAN+rVV10", "starting_structure": "a calculated one from the Open Quantum Materials Database"}, "ground_state": {"method": "r²SCAN+rVV10", "program": "dft", "energy_above_hull_meV_per_atom": 0, "magnetic_order": "none"}, "notes_on_the_results": {"notes": ["The longitudinal e is largest in size along (x, y, z) = (0.58, 0.58, 0.58), at +0.02 C/m². Of that, −0.02 comes from the electrons with the atoms held, and +0.04 from the atoms' shifts.", "A plate's most nearly longitudinal thickness vibration has a coupling k² of under 0.1%, however the plate is cut. A shear thickness vibration's k² is up to 0.2%, with the normal along (x, y, z) = (0.62, 0.79, 0.00). Its motion is along (x, y, z) = (0.00, 0.00, 1.00), with an e of 0.05 C/m² in size and a stiffness at zero field of 15.9 GPa. The static permittivity along that normal is 11.1.", "In a film that its substrate holds in the plane, the transverse coefficient e₃₁,f, which is the charge on its faces for a stretch in the plane, is up to 0.07 C/m² in size, with the film's normal along (x, y, z) = (0.27, 0.44, 0.86). With that normal, e₃₁,f is −0.07 C/m² for a stretch along (x, y, z) = (0.65, 0.57, −0.50), against +0.05 for one across that. Of the −0.07, −0.04 comes from the electrons with the atoms held, and −0.03 from the atoms' shifts. The harvesting figure e₃₁,f²/ε is up to 0.1 GPa, with the normal along (x, y, z) = (0.25, 0.52, 0.82), where the film's relative permittivity is 11.5.", "In size, the largest longitudinal d is 0.6 pC/N, along (x, y, z) = (0.58, 0.58, 0.58). The largest voltage coefficient g of a plate with electrodes on its faces, which is d over the free crystal's permittivity, both along its normal, is 5.8 mV m/N, along (x, y, z) = (0.55, 0.61, 0.57). The largest shear coefficient of any cut is 4.5 pC/N in size, with the field along a, and the shear in the plane normal to the field. The crystal isn't polar, so an equal pressure on all sides gives no polarisation.", "No total e here reaches 0.1 C/m², and two programs' values can differ by 0.02 C/m², so e and the figures that follow from it are rough.", "The remaining notes are on the crystal's structure and ground state.", "At its size, the gap in r²SCAN+rVV10 is typically 20 to 40% too narrow, by our tests, and can be under half the real one."]}, "run_times": {"this_property": ["r²SCAN+rVV10 finite-difference Γ-point phonons with their ground state (16 atoms, 75 k-points): 3.9 min on 16 vCPUs (AMD EPYC).", "r²SCAN DFPT permittivity and Born charges with their ground state (16 atoms, 75 k-points, further k-points of its own for the field's response): 72 s on 16 vCPUs (AMD EPYC).", "r²SCAN+rVV10 single point with Berry-phase polarisation (16 atoms, 75 k-points): 2.5 min on 4 vCPUs (AMD EPYC).", "r²SCAN+rVV10 single point with Berry-phase polarisation, 6 runs (16 atoms, 75 k-points): 58 to 79 s each on 16 vCPUs (AMD EPYC), summing to 6.7 min.", "Together these used 3.3 vCPU-hours."]}}